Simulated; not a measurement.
{"fragment": "Ti(CH3)(NH2)Cl3", "formula": "TiCH5NCl3", "face": "TiN(100)", "about": "Part of a network of reactions for the thermal atomic layer deposition of TiN on itself. The slab was cut from the crystal at rev-vdW-DF2's lattice (a = 4.230 Å), and is 6.4 Å thick, with its lowest 50% of atoms held and N and Ti outermost. In rev-vdW-DF2 it had the lowest surface energy of 6 endings with the film's own formula, of 6 low-index faces that aren't polar, each in its smallest cell. In rev-vdW-DF2's tests of this slab with Cl, CO and an adatom, a finer k-mesh than the energies' moved an energy of adsorption by up to 0.03 eV (1.4%), a wider cell (where the site was the same) by 0.010 eV (0.5%), and more held layers by 0.12 eV (6.2%), where the percentages are of those energies' mean size. Its low work function can bring the program's warning of density in the vacuum, but 7.5 Å more vacuum moved the energies of NH₃, NH₂ and Br by under 0.001 eV (0.1% of their binding). Vibrations are taken on a rigid slab, so by the reduced mass the stretch of a bond to one of its N, other than H's, can be a quarter or more too low.", "method": "Plane-wave PAW DFT. rev-vdW-DF2 made the structures and vibrations, from starts that learned potentials proposed, and r²SCAN+rVV10, optB88-vdW and RPBE are single points on those structures. optB88-vdW is close kin to rev-vdW-DF2, so their agreement shows little, and RPBE has no dispersion, so it binds large fragments too weakly. A star marks what is adsorbed. Each fragment is alone in its cell on a clean face, where a film that grows is crowded and rough. Energies are electronic, with no zero-point energy unless they say so. The slab is Ti48N48, with its lowest 48 atoms held, in a cell of 1.07 nm² by 25 Å, with a dipole correction. Its k-mesh is 2×2 shifted for structures and 3×3 for energies, which are extrapolated from a Gaussian smearing of 0.2 eV. Each energy had a search for lower electronic states. rev-vdW-DF2's also tested for a magnet, and the other methods have spin only where it found one. Free molecules and solids were relaxed in rev-vdW-DF2 too, in cells and meshes of their own, and each method has one cutoff for them and the slab. Atoms count as bonded within 1.22 times the sum of their covalent radii plus 0.1 Å, and hollows of different stacking aren't told apart. Wavenumbers are with the slab held still, so by the reduced mass the stretch of a bond to one of its atoms is too low, by up to about half where that atom is much the lighter.", "search": "The learned potential PET-MAD relaxed 112 starts, which were made by docking it at random sites. It then tried 96 changes to the lowest. Another learned potential relaxed 144 more starts. DFT relaxed 2 of the proposed structures.", "known_errors": ["Against 9 binding energies of H, O and small molecules on Ru, Rh and Ir, derived from measurements, the mean absolute error was 0.33 eV (29% of the mean size) in rev-vdW-DF2, 0.49 (43%) in r²SCAN+rVV10, 0.33 (29%) in optB88-vdW and 0.29 (25%) in RPBE. In rev-vdW-DF2, all of them were too strong. RPBE's error is mostly that of NH₃ and two alkanes, which it binds too weakly or not at all. In rev-vdW-DF2, 7 differences between them of over 0.2 eV (0.61 on average) were 25% off, and 100% had the right sign. So rev-vdW-DF2 missed our pass mark (0.2 eV and 25%, with differences under 50% off and 85% right in sign). Trends between faces are barely tested. No measured case had a halogen, a precursor or a large ligand, or was on Mo or a compound.", "In all 26 whole reactions that were checked against tabulated enthalpies (of metal halides, carbonyls and RuO₄), all four methods put the way from the gaseous precursor to the film too far uphill, by a mean 1.6 to 1.9 eV a molecule (47% to 57% of the mean size). Their spread doesn't show this error, and how it's shared among the steps is unknown.", "A random 75 early fragments were searched again, about three times as hard and from another seed. In rev-vdW-DF2 that found a state over 0.1 eV lower (3% of a mean formation energy) in 6 of them, by at most 0.8 eV. The larger ones among them had had about 50 to 65 starts on PET-MAD, where later ones have 112."], "first_starts_that_became_something_else_on_PET-MAD": {"Ti(NH2)Cl3* + CH3*": 5, "Ti(CH3)Cl3* + NH2*": 4}, "formation_energy_eV": {"reaction": "Ti(solid) + CH4(g) + 3 HCl(g) + NH3(g) → Ti(CH3)(NH2)Cl3* + 2.5 H2(g)", "rev-vdW-DF2": -6.91, "r²SCAN+rVV10": -7.76, "optB88-vdW": -7.4, "RPBE": -4.71, "range": "3.05 eV, 46% of their mean size (0.85 eV without RPBE)", "signs": "agree"}, "in_rev-vdW-DF2": {"bonded": "Ti to 1 N and 4 Ti; Cl to 1 Ti (×3); N to 1 Ti", "bonds_to_the_slab_Å": {"Ti1–N(s)": [2.17], "Ti1–Ti(s)": [3.08, 3.15, 3.15, 3.18], "Cl6–Ti(s)": [2.48], "Cl7–Ti(s)": [2.49], "Cl8–Ti(s)": [2.48], "N9–Ti(s)": [2.13]}, "own_bonds_Å": {"Ti1–C2": 2.17, "Ti1–Cl6": 2.4, "Ti1–Cl7": 2.45, "Ti1–Cl8": 2.4, "Ti1–N9": 2.08}, "bader_charge_e": -1.05, "bader_charges_e": {"Ti1": 1.85, "C2": -0.37, "Cl6": -0.64, "Cl7": -0.67, "Cl8": -0.65, "N9": -1.23}, "work_function_eV": {"clean": 3.17, "with_it": 4.58}, "d_band_centre_of_the_bonded_atoms_when_clean_eV": 0.79, "largest_move_of_a_slab_atom_Å": 0.18, "wavenumbers_cm-1": "53 82 92 94 117 138 162 165 170 189 203 230 245 254 278 308 398 449 481 497 575 610 655 707 1113 1391 1392 1475 2926 3012 3015 3367 3448", "poses_and_their_eV_above_it_on_the_structures_mesh": [["Ti to 1 N and 4 Ti; Cl to 1 Ti (×3); N to 1 Ti", 0.0], ["Ti to 1 N and 4 Ti; C to 1 Ti; Cl to 1 Ti (×2); N to 1 Ti", 0.29]], "structure_Å": "Ti1 0.00 0.00 2.28; C2 0.23 0.05 4.44; H3 0.91 -0.74 4.78; H4 0.63 1.03 4.77; H5 -0.75 -0.10 4.91; Cl6 -0.47 2.35 2.45; Cl7 -2.39 -0.48 2.46; Cl8 0.47 -2.35 2.45; N9 2.04 0.41 2.16; H10 2.27 1.29 2.62; H11 2.59 -0.32 2.62; Ti(s) 2.06 0.41 0.03; Ti(s) -2.16 -0.43 -0.01; Ti(s) 0.37 -2.12 -0.01; Ti(s) -0.47 2.10 -0.01; N(s) -0.05 -0.01 0.11"}, "run_times": ["a search for a fragment's poses with the learned potential PET-MAD (107 atoms): 688 s on 16 vCPUs (AMD EPYC).", "relaxations with a learned potential, and not DFT (107 atoms): 28 s on one shared H100.", "rev-vdW-DF2 relaxation of a slab, 3 runs (96 to 107 atoms): 72 to 409 s each on 16 vCPUs (AMD EPYC, Intel Xeon).", "rev-vdW-DF2 single point on a slab, with a search for lower electronic states, 3 runs (96 to 107 atoms): 53 to 596 s each on 16 vCPUs (AMD EPYC, Intel Xeon).", "r²SCAN+rVV10 single point on a slab, with a search for lower electronic states, 2 runs (96 to 107 atoms): 141 to 237 s each on 16 vCPUs (AMD EPYC, Intel Xeon).", "optB88-vdW single point on a slab, with a search for lower electronic states, 2 runs (96 to 107 atoms): 52 to 53 s each on 16 vCPUs (AMD EPYC).", "RPBE single point on a slab, with a search for lower electronic states, 2 runs (96 to 107 atoms): 77 to 125 s each on 16 vCPUs (Intel Xeon).", "rev-vdW-DF2 force constants of an adsorbate by finite differences in the DFT code, 2 runs (107 atoms): 1,752 to 1,754 s each on 16 vCPUs (Intel Xeon)."]}